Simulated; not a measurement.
{"formula": "PbFe2I8", "space_group": "C2/m", "property": "electric field gradients and quadrupole couplings", "method": {"name": "r²SCAN+U+rVV10 (U = 2.5 eV on Fe)", "program": "dft", "known_error": "In our tests on 74 crystals, none a known magnet or with a U, 83 quadrupole couplings lay typically 10% from the measured ones, but small ones can be far off, and in four salts with nearly degenerate d orbitals Fe's Mössbauer splittings were mostly 1.6 to 3 times too large."}, "notes": ["The gradients are for atoms at rest. Vzz is the tensor's principal value of largest size. A coupling is the size of eQVzz/h, for the isotope's tabulated quadrupole moment Q (Stone, IAEA, INDC(NDS)-0833, 2021). A site's number counts its element's sites in the structure's order.", "Spin–orbit coupling is left out, which can move the gradients at and beside Pb and I. In our tests it moved some heavy elements' by next to nothing, and Bi's in Bi₂Se₃ by over half.", "We haven't compared a gradient at Pb with measurement, so the known error doesn't cover it.", "The gradients are those of the magnetic state, whose order, uneven filling of the orbitals or slight distortion can give a site a gradient or an asymmetry that the structure's symmetry forbids. Where it makes a site's atoms differ, the largest is given. An NQR line leaves out the hyperfine field of that order, which would split it.", "The remaining notes are on the crystal's structure and ground state.", "In our tests on five chlorides and bromides, the gap in r²SCAN with a U was up to 1.5 eV too narrow.", "With spin–orbit coupling a gap in r²SCAN+U+rVV10 is usually too narrow, so it needn't be nearer the real one than the gap without.", "r²SCAN+U+rVV10 can choose the wrong magnetic order, or give one to a crystal that really has none."], "caution": "The crystal's structure or ground state is in some doubt; see the notes after the results.", "structure": {"cell": {"a": 15.198, "b": 8.535, "c": 7.092, "beta": 94.62}, "sites": [["Pb", "2a", 0, 0, 0], ["Fe", "4i", 0.1778, 0, 0.6277], ["I", "4i", 0.1817, 0, 0.2658], ["I", "4i", 0.3356, 0, 0.7635], ["I", "8j", 0.0925, 0.2435, 0.7341]], "relaxed_in": "r²SCAN+U+rVV10 (U = 2.5 eV on Fe)", "starting_structure": "a calculated one from the Alexandria database"}, "values": {"sites": {"Pb": {"Vzz_1e21_V_per_m2": -3.05, "asymmetry": 0.42}, "Fe": {"Vzz_1e21_V_per_m2": -3.02, "asymmetry": 0.34}, "I1": {"Vzz_1e21_V_per_m2": 32.4, "asymmetry": 0.6, "Vzz_axis": "at 15° to its shortest bond (to Fe)", "isotope": "127I", "quadrupole_coupling_size_MHz": 539, "highest_NQR_line_MHz": 152}, "I2": {"Vzz_1e21_V_per_m2": 29.8, "asymmetry": 0.02, "Vzz_axis": "towards a neighbouring Fe", "isotope": "127I", "quadrupole_coupling_size_MHz": 495, "highest_NQR_line_MHz": 149}, "I3": {"Vzz_1e21_V_per_m2": -29.3, "asymmetry": 0.67, "Vzz_axis": "at 90° to its shortest bond (to Fe)", "isotope": "127I", "quadrupole_coupling_size_MHz": 487, "highest_NQR_line_MHz": 136}}}, "ground_state": {"method": "r²SCAN+U+rVV10", "program": "dft", "energy_above_hull_meV_per_atom": 80, "magnetic_order": "antiferromagnetic"}, "notes_on_the_results": {"notes": ["By Löwdin's projections, I1's p orbital along the axis of Vzz holds 1.64 electrons, and the two across it 1.85 each on average; I2's p orbital along the axis of Vzz holds 1.67 electrons, and the two across it 1.86 each on average; I3's p orbital along the axis of Vzz holds 1.90 electrons, and the two across it 1.71 each on average. These counts move charge from anions to cations, so they compare only between sites with like neighbours, and to about 0.03 electron. In our tests such counts followed large changes of a gradient, but not always those of about 10%.", "The remaining notes are on the crystal's structure and ground state.", "The crystal's relaxation moved far from the starting structure.", "The ground state's band edges weren't searched for again with spin–orbit coupling, so its gap with that may be too wide."]}, "run_times": {"this_property": ["r²SCAN+U+rVV10 single point with electric field gradients (22 atoms, 48 k-points, spin-polarised): 3.8 min on 16 vCPUs (Intel Xeon).", "r²SCAN+U+rVV10 single point (22 atoms, 48 k-points, spin-polarised): 3.2 min on 16 vCPUs (Intel Xeon).", "Together these used 1.9 vCPU-hours."]}}